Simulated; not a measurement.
{"formula": "Hg3SiTe2F6", "space_group": "C2/m", "property": "refractive index and optical absorption", "method": {"name": "r²SCAN+rVV10 by independent particles, moved to HSE06's gap, without excitons, local fields, phonons or spin–orbit coupling", "program": "dft", "known_error": "In our tests on 54 crystals with direct gaps over 1.2 eV, it missed the refractive index measured below the gap by 3% on average, while Abbe numbers were about a quarter too high, and absorption near the edge was often only half the measured."}, "notes": ["If p, d or f levels of Hg and Te form a band edge, spin–orbit coupling mixes them, which can shrink the spread between polarisations.", "The onsets share the error of HSE06's gap. In our tests on 150 semiconductors to which it gave 1 to 4 eV, HSE06 missed the measured gap by 0.3 eV on average, and was up to about 1 eV too narrow in ionic ones.", "Coordinates of k are in the reciprocal axes of the conventional cell.", "The remaining notes are on the crystal's structure and ground state.", "The gap of a halide in r²SCAN+rVV10 is typically 25 to 35% too narrow, by our tests."], "caution": "Some of these results are doubtful; see the notes after them.", "structure": {"cell": {"a": 13.143, "b": 7.035, "c": 5.003, "beta": 99.59}, "sites": [["Hg", "2a", 0, 0, 0], ["Hg", "4f", 0.25, 0.25, 0.5], ["Si", "2d", 0, 0.5, 0.5], ["Te", "4i", 0.2041, 0, 0.0985], ["F", "4i", 0.405, 0, 0.6928], ["F", "8j", 0.0643, 0.327, 0.6994]], "relaxed_in": "r²SCAN+rVV10", "starting_structure": "a calculated one from the Alexandria database"}, "values": {"refractive_index_at_long_wavelengths": 2.35, "electronic_permittivity": 5.51, "refractive_index_at_589_nm": 2.55, "refractive_index_at_589_nm_by_polarisation": {"at 19° from a": 2.33, "along b": 2.6, "at 29° from c": 2.69}, "birefringence_at_long_wavelengths": 0.273, "birefringence_at_589_nm": 0.354, "abbe_number": 8.4, "onset_of_direct_absorption_at_1_per_μm_eV": 3.35, "onset_above_band_gap_eV": 0.28, "onset_of_direct_absorption_at_10_per_μm_eV": 3.41, "direct_absorption_at_589_nm_per_μm": 0, "efficiency_of_an_ideal_solar_cell_0.5_μm_thick_by_direct_absorption_percent": 1.8}, "ground_state": {"method": "r²SCAN+rVV10", "program": "dft", "energy_above_hull_meV_per_atom": 0, "magnetic_order": "none"}, "notes_on_the_results": {"notes": ["Every transition is moved up by 0.46 eV, which makes the least direct gap 3.35 eV, as in HSE06. The band gap in HSE06 is 3.06 eV, and without phonons nothing is absorbed between the two.", "The transition across r²SCAN+rVV10's least direct gap, at a point near k = (0.62, 0, 0.05), is allowed: its Kane energy 2|p|²/m is 2.98 eV, as a mean over polarisations.", "Some polarisation reaches 1 per μm at 3.35 eV, and at 3.50 eV all of them do, a spread of 0.15 eV. The first polarisation lies along b and the last at 34° from a, 90° apart.", "Up to 10 eV, the mean ε₂, smoothed by 0.1 eV, has peaks of 13 at 4.8 eV and 3.1 at 7.3 eV.", "Sunlight (AM1.5G) offers 1.5 mA/cm² above the band gap of 3.06 eV, of which a film 500 nm thick on a mirror, with no reflection at its front, absorbs 0.7 by direct transitions. With only the radiative loss of a perfect absorber with that gap, a film's efficiency would be 1.8%.", "Spin–orbit coupling, which is left out, narrows the least direct gap by 0.07 eV, and may move the onsets by as much."]}, "run_times": {"this_property": ["HSE06 single point with band energies (12 atoms, 48 k-points, bands at 7 k-points): 24 s on 16 vCPUs (AMD EPYC).", "r²SCAN+rVV10 single point with independent-particle optics (12 atoms, 80 k-points, 40-point k-mesh for the optics, 114 bands, k·p interpolation between the k-points): 52 s on 4 vCPUs (Intel Xeon).", "r²SCAN+rVV10 single point with independent-particle optics (12 atoms, 80 k-points, 1 k-point for the optics, 22 empty bands): 38 s on 4 vCPUs (Intel Xeon).", "Together these used 12 vCPU-minutes."]}}